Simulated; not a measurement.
{"formula": "RbNp2SbS8", "space_group": "Cm", "property": "Mössbauer parameters", "of": {"nucleus": "237Np"}, "method": {"name": "r²SCAN+rVV10", "program": "dft", "known_error": "In our tests its isomer shifts missed 6 measured ones by 6 mm/s on average, of a range of 92."}, "notes": ["The parameters are for atoms at rest. They are calculated with harder PAW data than usual. Velocities are for the γ ray of 59.54 keV. The coupling is eQVzz, for the ground level's tabulated quadrupole moment Q of +3886 mb (Stone, IAEA, INDC(NDS)-0833, 2021).", "The isomer shift is against NpAl₂, from the density at the nucleus by a straight line that is fitted to the measured shifts of 6 sites. So few sites, of which only one is in a metal, make the known error itself unsure. The one of Np(VI) was missed by 16 mm/s when it was left out of the fit. We haven't compared this nucleus's calculated couplings with measured ones.", "Spin–orbit coupling is left out, which can move the gradients at and beside Np and Sb. In our tests it moved some heavy elements' by next to nothing, and Bi's in Bi₂Se₃ by over half.", "The gradients are those of the magnetic state, whose order, uneven filling of the orbitals or slight distortion can give a site a gradient or an asymmetry that the structure's symmetry forbids.", "The remaining notes are on the crystal's structure and ground state.", "A partly filled 5f shell has several states in r²SCAN, and a calculation can end in one that is up to 0.1 eV per atom above the lowest, with another gap and another ranking of the magnetic orders.", "The ground state's moments on neptunium are the spins alone, without the orbital moments that spin–orbit coupling brings. The real moments on neptunium, and their order, may be quite different, or they may vanish.", "r²SCAN puts the filled 5f levels of neptunium too high and the empty ones too low, so the real gap may be much wider than r²SCAN's.", "r²SCAN+rVV10 can choose the wrong magnetic order, or give one to a crystal that really has none."], "caution": "The crystal's structure or ground state is in some doubt; see the notes after the results.", "structure": {"cell": {"a": 7.996, "b": 11.102, "c": 7.177, "beta": 106.41}, "sites": [["Rb", "2a", 0, 0, 0], ["Np", "4b", 0.1296, 0.2519, 0.5304], ["Sb", "2a", 0.456, 0, 0.838], ["S", "2a", 0.1603, 0, 0.6175], ["S", "2a", 0.6445, 0, 0.6212], ["S", "4b", 0.3227, 0.1653, 0.2828], ["S", "4b", 0.3153, 0.3506, 0.2938], ["S", "4b", 0.4467, 0.2396, 0.7956]], "relaxed_in": "r²SCAN+rVV10", "starting_structure": "a guess, made by putting other elements into another crystal's structure, and relaxing or resizing it with learned potentials"}, "values": {"sites": {"Np": {"isomer_shift_mm_per_s": 2, "quadrupole_coupling_mm_per_s": null}}}, "ground_state": {"method": "r²SCAN+rVV10", "program": "dft", "energy_above_hull_meV_per_atom": 0, "magnetic_order": "ferromagnetic", "kind_of_order_is_decided_in_this_method": false}, "notes_on_the_results": {"notes": ["At Np the calculation gives a quadrupole coupling eQVzz of −29.76 mm/s, from Vzz = −15.2 at 40° to its shortest bond (to S) and η = 0.63, with Vzz in 10²¹ V/m².", "No quadrupole coupling is given as a value, since the f shell may be partly filled, and this calculation can't be relied on for which of its orbitals are filled.", "No hyperfine field is given, since at Np it usually comes mostly from the 5f electrons' orbital moment, which needs spin–orbit coupling.", "The remaining notes are on the crystal's structure and ground state.", "The magnetic order is undecided, since the lowest states are too close to rank with confidence.", "The magnetic order is in doubt, since the runs that ranked the orders may have filled the orbitals differently."]}, "run_times": {"this_property": ["r²SCAN+rVV10 single point with electric field gradients (12 atoms, 128 k-points, spin-polarised, 800 eV cutoff): 22 min on 16 vCPUs (Intel Xeon)."]}}